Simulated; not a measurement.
{"formula": "Mg3As2", "space_group": "P-3m1", "property": "elastic stiffness", "method": {"name": "r²SCAN, from the stresses under strains of about 1% with the atoms relaxed, at 0 K", "program": "dft", "known_error": "In our tests of r²SCAN on semiconductors and insulators without moments, the bulk modulus was typically 6% from the measured one (167 crystals), and the shear modulus 4%, mostly too high (57)."}, "notes": ["The constants are the independent ones, in Voigt's notation, with x along a and y in the plane of a and b.", "The first three moduli are a polycrystal's, as Hill's means of Reuss's and Voigt's bounds, and they give the sound speeds and the Debye temperature. The hydrostatic bulk modulus is a single crystal's, in the limit of zero pressure. The minimum conductivity is Cahill's estimate of what vibrations alone would carry in the same solid fully disordered, at high temperature, and isn't the crystal's.", "An elastically stable crystal can still have unstable vibrations.", "The remaining notes are on the crystal's structure and ground state.", "A real form can lie above another if it is made at high pressure or temperature. DFT can also misrank two forms, as r²SCAN puts rutile above anatase, and hcp Co above bcc.", "The gap in r²SCAN is typically 20 to 30% too narrow, by our tests."], "caution": "Some of these results are doubtful; see the notes after them.", "values": {"bulk_modulus_GPa": 58.6, "shear_modulus_GPa": 26.4, "young_modulus_GPa": 68.8, "poisson_ratio": 0.3, "elastically_stable": true, "elastic_constants_GPa": {"C11": 109, "C12": 50.1, "C13": 27.8, "C33": 102, "C44": 27.0, "C14": -15.6}, "density_g_per_cm3": 3.49, "hydrostatic_bulk_modulus_GPa": 58.3, "bulk_modulus_bounds_GPa": [58.3, 59.0], "shear_modulus_bounds_GPa": [21.8, 30.9], "universal_anisotropy_index": 2.1, "bulk_over_shear_modulus": 2.22, "young_moduli_along_x_y_z_GPa": [63.5, 63.5, 92.2], "linear_compressibilities_along_x_y_z_per_TPa": [5.06, 5.06, 7.05], "longitudinal_sound_speed_km_per_s": 5.18, "transverse_sound_speed_km_per_s": 2.75, "mean_sound_speed_km_per_s": 3.07, "debye_temperature_K": 330, "minimum_lattice_thermal_conductivity_W_per_m_K": 0.78}, "measured": ["Measured on Mg3As2 (Mn2O3 type, Ia-3): density 3.148 g/cm³.", "Measured on Mg3As2 (phase not stated): density 3.148 g/cm³ (298 K)."], "structure": {"cell": {"a": 4.261, "c": 6.734}, "sites": [["Mg", "1a", 0, 0, 0], ["Mg", "2d", "1/3", "2/3", 0.3579], ["As", "2d", "1/3", "2/3", 0.7669]], "relaxed_in": "r²SCAN", "starting_structure": "a calculated one from the Materials Project"}, "ground_state": {"method": "r²SCAN", "program": "dft", "energy_above_hull_meV_per_atom": 31, "magnetic_order": "none"}, "notes_on_the_results": {"notes": ["The crystal is so anisotropic that its polycrystal's shear modulus, and what follows from that, is only a rough guide.", "The remaining notes are on the crystal's structure and ground state.", "The crystal lies 31 meV per atom above another structure of this formula, a measured one (COD 1011347) in space group Ia-3."]}, "run_times": {"this_property": ["r²SCAN relaxation in a fixed cell for the elastic constants, 5 runs (5 atoms, 240 k-points): from 3 s (1 step) to 32 s (3 steps) on 4 vCPUs, summing to 72 s."]}}